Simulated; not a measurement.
{"formula": "Hf3Ti2Zn", "space_group": "Cmmm", "property": "electric field gradients and quadrupole couplings", "method": {"name": "r²SCAN", "program": "dft", "known_error": "In our tests on 74 crystals, none a known magnet or with a U, 83 quadrupole couplings lay typically 10% from the measured ones, but small ones can be far off, and in four salts with nearly degenerate d orbitals Fe's Mössbauer splittings were mostly 1.6 to 3 times too large."}, "notes": ["The gradients are for atoms at rest. Vzz is the tensor's principal value of largest size. A coupling is the size of eQVzz/h, for the isotope's tabulated quadrupole moment Q (Stone, IAEA, INDC(NDS)-0833, 2021). A site's number counts its element's sites in the structure's order.", "Spin–orbit coupling is left out, which can move the gradients at and beside Hf. In our tests it moved some heavy elements' by next to nothing, and Bi's in Bi₂Se₃ by over half.", "The gradients are those of the magnetic state, whose order, uneven filling of the orbitals or slight distortion can give a site a gradient or an asymmetry that the structure's symmetry forbids. Where it makes a site's atoms differ, the largest is given. An NQR line leaves out the hyperfine field of that order, which would split it.", "The remaining notes are on the crystal's structure and ground state.", "r²SCAN can give a metal moments that are too large, or that the real one lacks, and can choose the wrong order."], "caution": "Some of these results are doubtful; see the notes after them.", "values": {"sites": {"Hf1": {"Vzz_1e21_V_per_m2": 3.99, "asymmetry": 0.82, "isotope": "177Hf", "quadrupole_coupling_size_MHz": 325, "highest_NQR_line_MHz": 64.7}, "Hf2": {"Vzz_1e21_V_per_m2": -1.37, "asymmetry": 0.49, "isotope": "177Hf", "quadrupole_coupling_size_MHz": 111, "highest_NQR_line_MHz": 23.3}, "Ti": {"Vzz_1e21_V_per_m2": 0.44, "asymmetry": 0.31, "isotope": "49Ti", "quadrupole_coupling_size_MHz": 2.65, "highest_NQR_line_MHz": 0.562}, "Zn": {"Vzz_1e21_V_per_m2": 2.28, "asymmetry": 0.83, "Vzz_axis": "along b", "isotope": "67Zn", "quadrupole_coupling_size_MHz": 6.72, "highest_NQR_line_MHz": 1.83}}}, "structure": {"cell": {"a": 4.469, "b": 13.281, "c": 3.893}, "sites": [["Hf", "2a", 0, 0, 0], ["Hf", "4i", 0, 0.3366, 0], ["Ti", "4j", 0, 0.1705, 0.5], ["Zn", "2c", 0.5, 0, 0.5]], "relaxed_in": "r²SCAN", "starting_structure": "a calculated one from the Alexandria database"}, "ground_state": {"method": "r²SCAN", "program": "dft", "energy_above_hull_meV_per_atom": 89, "magnetic_order": "antiferromagnetic"}, "notes_on_the_results": {"notes": ["At Hf1, Hf2 and Ti, a coarser mesh of k-points may change the gradient by up to a quarter, or by 0.04 × 10²¹ V/m² where it is small.", "Where the asymmetry is near 1, Vzz's sign and axis say little."]}, "run_times": {"this_property": ["r²SCAN single point with electric field gradients, 2 runs (12 atoms, spin-polarised): 94 s (432 k-points) and 3.4 min (960 k-points) on 16 vCPUs (Intel Xeon)."]}}